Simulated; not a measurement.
{"formula": "NaBaCuO2", "space_group": "P2/c", "property": "band gap", "method": {"name": "HSE06, without phonons or spin–orbit coupling, but for the values that name the coupling", "program": "dft", "known_error": "In our tests on 80 compounds of Cu or Ag, HSE06 missed the measured gap by 0.35 eV on average, and was usually too narrow."}, "notes": ["Coordinates of k are in the reciprocal axes of the conventional cell.", "The remaining notes are on the crystal's structure and ground state.", "r²SCAN binds monovalent Cu in oxides too weakly against divalent Cu and the metal, by about 0.1 eV for each Cu atom in our test against measurement. So it makes Cu₂O unstable against CuO and Cu, though the real one is stable."], "values": {"band_gap_eV": 3.72, "gap_type": "indirect", "valence_top_at": "zone-boundary point k = (0.5, 0, 0)", "conduction_bottom_at": "Γ", "least_direct_gap_eV": 3.84, "least_direct_gap_at": "Γ", "band_gap_with_spin_orbit_eV": 3.7}, "structure": {"cell": {"a": 5.955, "b": 4.301, "c": 6.703, "beta": 102.22}, "sites": [["Na", "2e", 0, 0.479, 0.25], ["Ba", "2f", 0.5, 0.7662, 0.25], ["Cu", "2a", 0, 0, 0], ["O", "4g", 0.2466, 0.258, 0.0433]], "relaxed_in": "r²SCAN", "starting_structure": "a calculated one from the Alexandria database"}, "ground_state": {"method": "r²SCAN", "program": "dft", "energy_above_hull_meV_per_atom": 35, "band_gap_eV": 2.63, "magnetic_order": "none"}, "notes_on_the_results": {"notes": ["The gap with spin–orbit coupling is HSE06's, less the 0.02 eV that the coupling takes from the gap in r²SCAN on this structure."]}, "run_times": {"this_property": ["HSE06 single point with band energies (10 atoms, 54 k-points, bands at 7 k-points): 13 s on 16 vCPUs (Intel Xeon).", "r²SCAN+SOC single point with band energies (10 atoms, 54 k-points, with a search for the band edges over many further k-points): 6 s on 16 vCPUs (AMD EPYC).", "Together these used 5.1 vCPU-minutes.", "Of these, the runs added for a study of the band edges with spin–orbit coupling (methods run: r²SCAN+SOC) used 96 vCPU-seconds.", "A calculation may also rest on runs that weren't added for it."]}}